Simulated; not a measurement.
{"formula": "Ca2MgFeSi4O12", "space_group": "C2", "property": "altermagnetism and spin splitting", "method": {"name": "r²SCAN+U (U = 2.5 eV on Fe)", "program": "dft", "known_error": "Its classing of a given order agreed with a second analysis for all 137 antiferromagnets in our tests, so it is as sure as the calculated order and structure."}, "notes": ["The remaining notes are on the crystal's structure and ground state.", "In our tests on oxides, the gap in r²SCAN with a U missed measured ones by 0.5 eV on average, and was about as often too wide as too narrow.", "r²SCAN+U can choose the wrong magnetic order, or give one to a crystal that really has none."], "structure": {"cell": {"a": 9.8, "b": 8.974, "c": 5.265, "beta": 105.48}, "sites": [["Ca", "2a", 0, 0, 0], ["Ca", "2b", 0, 0.6004, 0.5], ["Mg", "2a", 0, 0.39, 0], ["Fe", "2b", 0, 0.2064, 0.5], ["Si", "4c", 0.2119, 0.7047, 0.0156], ["Si", "4c", 0.2136, 0.8905, 0.5183], ["O", "4c", 0.1165, 0.3897, 0.3915], ["O", "4c", 0.1186, 0.211, 0.9053], ["O", "4c", 0.1363, 0.5493, 0.9274], ["O", "4c", 0.1382, 0.0457, 0.4274], ["O", "4c", 0.1482, 0.816, 0.7516], ["O", "4c", 0.1511, 0.7797, 0.2543]], "relaxed_in": "r²SCAN+U (U = 2.5 eV on Fe)", "starting_structure": "a calculated one from the Materials Project"}, "values": {"is_altermagnet": false, "largest_spin_moment_within_a_sphere_μB": 3.47}, "ground_state": {"method": "r²SCAN+U", "program": "dft", "energy_above_hull_meV_per_atom": 1, "magnetic_order": "antiferromagnetic"}, "notes_on_the_results": {"notes": ["In the calculated order, spins are parallel out to 5.27 Å, and opposed in all of the Fe–Fe pairs at 6.64 Å and in all at 7.62 Å. The real crystal's pattern can be another.", "It isn't an altermagnet, since a translation takes one spin's atoms to the other's, which makes the two spins' bands the same at every k-point. None of the orders that were searched is one."]}}